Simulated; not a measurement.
{"formula": "AgBiSn2Te4", "space_group": "P2/m", "property": "orbital make-up of the electronic states", "method": {"name": "r²SCAN+rVV10, with Löwdin's projections of the states", "program": "our DFT code", "known_error": "In our tests on 61 crystals, our DFT code and VASP agreed within 0.05 eV on a centre and 1 point on a share nine times in ten, but another choice of orbitals often changes a share by 10 to 60% of itself, and typically moves a centre by 0.1 eV, or by 0.3 for an early metal's d and 0.7 for a metal's p."}, "notes": ["Our DFT code projects the states on free atoms' orbitals, made orthogonal by Löwdin's method, and our own script averages over energy, so counts and shares are approximate.", "A shell's centre is the mean energy of the middle 80% of its filled states, over all its element's atoms, and its marks are the means around their 10% and 90% points. Its count includes its share of the bonds, so a formally empty shell has one too.", "Energies are from the Fermi level, and states are counted down to −12 eV, or −17 for Bi 6s, Bi 6p, Sn 5s, Sn 5p, Te 5s and Te 5p. A shell may have gaps between its marks, so its centre is a mean and needn't be a level. Weight in a distant band can pull a mark far out, and the centre too.", "Densities of states are of both spins, and are converged to about 5%, except beside narrow peaks and in dips. Those at the Fermi level are averaged over about 0.1 eV, so beside a steep edge they take in its tail.", "The rest of the states lies in shells that aren't named, such as most elements' outer s, or in no orbital, as between the atoms. Most metals' empty p shells aren't projected on, so their neighbours' counts and shares take in part of that weight.", "These states are calculated without spin–orbit coupling, which would split Bi 6p, Sn 5p and Te 5p.", "The remaining notes are on the crystal's structure and ground state.", "r²SCAN+rVV10 puts Cu's and Ag's filled d levels too high, so such a compound's gap is typically 0.6 to 1.1 eV too narrow, and can close."], "values": {"filled_shells": {"Ag 4d": {"electrons_per_atom": 9.9, "centre_eV": -4.16, "lower_mark_eV": -4.7, "upper_mark_eV": -2.9}, "Bi 6s": {"electrons_per_atom": 1.9, "centre_eV": -11.41, "lower_mark_eV": -13.4, "upper_mark_eV": -5.7}, "Bi 6p": {"electrons_per_atom": 2.7, "centre_eV": null, "lower_mark_eV": null, "upper_mark_eV": -1.3}, "Sn 5s": {"electrons_per_atom": 1.9, "centre_eV": -6.41, "lower_mark_eV": -9.6, "upper_mark_eV": -1.1}, "Sn 5p": {"electrons_per_atom": 2.0, "centre_eV": null, "lower_mark_eV": null, "upper_mark_eV": -1.4}, "Te 5s": {"electrons_per_atom": 1.8, "centre_eV": -11.47, "lower_mark_eV": -12.8, "upper_mark_eV": -7.4}, "Te 5p": {"electrons_per_atom": 4.4, "centre_eV": -3.02, "lower_mark_eV": -6.0, "upper_mark_eV": -1.0}}, "states_at_the_fermi_level_per_eV_per_atom": 0.12, "mean_states_per_eV_per_atom_in_ranges_from_the_fermi_level": {"−1.5 to 0 eV": 0.44, "−0.3 to 0 eV": 0.23, "0 to 0.3 eV": 0.13, "0 to 1.5 eV": 0.37}, "shares_at_the_fermi_level_percent": {"Te 5p": 37, "Bi 6p": 22, "Sn 5p": 19, "Sn 5s": 11, "Te 5s": 4, "Ag 4d": 3, "the rest": 4}, "states_at_the_fermi_level_per_eV_per_atom_of_its_element": {"Ag 4d": 0.023, "Bi 6s": 0.002, "Bi 6p": 0.2, "Sn 5s": 0.049, "Sn 5p": 0.088, "Te 5s": 0.01, "Te 5p": 0.086}}, "structure": {"cell": {"a": 7.591, "b": 4.447, "c": 7.604, "beta": 109.39}, "sites": [["Ag", "1a", 0, 0, 0], ["Bi", "1f", 0, 0.5, 0.5], ["Sn", "1e", 0.5, 0.5, 0], ["Sn", "1g", 0.5, 0, 0.5], ["Te", "2m", 0.2454, 0, 0.76], ["Te", "2n", 0.2414, 0.5, 0.2392]], "relaxed_in": "r²SCAN+rVV10", "starting_structure": "a calculated one from the Alexandria database"}, "ground_state": {"method": "r²SCAN+rVV10", "program": "our DFT code", "energy_above_hull_meV_per_atom": 38, "magnetic_order": "none"}, "notes_on_the_results": {"notes": ["Part of Bi 6p lies far down, among the s bands, which pull its lower mark down to −9.6 eV, and can pull its centre too, which comes out at −4.02 eV, so neither is given as a value.", "Part of Sn 5p lies far down, among the s bands, which pull its lower mark down to −11.1 eV, and can pull its centre too, which comes out at −4.08 eV, so neither is given as a value.", "Within 1.5 eV of the Fermi level the density of states, per eV and atom and averaged over about 0.1 eV, is highest (0.62) at −1.35 eV. Within 1.5 eV of the Fermi level it is lowest (0.084) at +0.05 eV.", "The remaining notes are on the crystal's structure and ground state.", "Spin–orbit coupling takes the ground state's density of states at the Fermi level from 0.12 to 0.19 per eV per atom."]}, "run_times": {"this_property": ["Our DFT code, r²SCAN+rVV10 single point with density of states (8 atoms, 200 k-points, 1,215-point k-mesh for the density of states): 34 s on 16 vCPUs (AMD EPYC)."]}}